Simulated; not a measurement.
{"formula": "Ba4ZnPu3O12", "space_group": "P-1", "property": "electric field gradients and quadrupole couplings", "method": {"name": "r²SCAN+U (U = 1 eV on Pu)", "program": "dft", "known_error": "In our tests on 74 crystals, none a known magnet or with a U, 83 quadrupole couplings lay typically 10% from the measured ones, but small ones can be far off, and in four salts with nearly degenerate d orbitals Fe's Mössbauer splittings were mostly 1.6 to 3 times too large."}, "notes": ["The gradients are for atoms at rest. Vzz is the tensor's principal value of largest size. A coupling is the size of eQVzz/h, for the isotope's tabulated quadrupole moment Q (Stone, IAEA, INDC(NDS)-0833, 2021). A site's number counts its element's sites in the structure's order.", "Spin–orbit coupling is left out, which can move the gradients at and beside Pu. In our tests it moved some heavy elements' by next to nothing, and Bi's in Bi₂Se₃ by over half.", "The gradients are those of the magnetic state, whose order, uneven filling of the orbitals or slight distortion can give a site a gradient or an asymmetry that the structure's symmetry forbids. Where it makes a site's atoms differ, the largest is given. An NQR line leaves out the hyperfine field of that order, which would split it.", "The remaining notes are on the crystal's structure and ground state.", "The crystal's structure is within 0.1 Å of space group I4/m.", "r²SCAN+U can choose the wrong magnetic order, or give one to a crystal that really has none.", "With a U, an order of the f orbitals can distort a crystal far more than it really does."], "caution": "The crystal's structure or ground state is in some doubt; see the notes after the results.", "structure": {"cell": {"a": 7.452, "b": 7.454, "c": 7.465, "alpha": 109.75, "beta": 109.38, "gamma": 109.21}, "sites": [["Ba", "1a", 0, 0, 0], ["Ba", "1e", 0.5, 0.5, 0], ["Ba", "1f", 0.5, 0, 0.5], ["Ba", "1g", 0, 0.5, 0.5], ["Zn", "1b", 0, 0, 0.5], ["Pu", "1c", 0, 0.5, 0], ["Pu", "1d", 0.5, 0, 0], ["Pu", "1h", 0.5, 0.5, 0.5], ["O", "2i", 0.0339, 0.2632, 0.7944], ["O", "2i", 0.2428, 0.2423, 0.4985], ["O", "2i", 0.2468, 0.5388, 0.2848], ["O", "2i", 0.2495, 0.7519, 0.0011], ["O", "2i", 0.2643, 0.965, 0.7289], ["O", "2i", 0.4576, 0.248, 0.2029]], "relaxed_in": "r²SCAN+U (U = 1 eV on Pu)", "starting_structure": "a calculated one from the Alexandria database"}, "values": {"sites": {"Ba1": {"Vzz_1e21_V_per_m2": 10.1, "asymmetry": 0.03, "isotope": "137Ba", "quadrupole_coupling_size_MHz": 57.7, "highest_NQR_line_MHz": 28.8}, "Ba2": {"Vzz_1e21_V_per_m2": 11.2, "asymmetry": 0.07, "isotope": "137Ba", "quadrupole_coupling_size_MHz": 63.7, "highest_NQR_line_MHz": 31.9}, "Ba3": {"Vzz_1e21_V_per_m2": 10.6, "asymmetry": 0.25, "isotope": "137Ba", "quadrupole_coupling_size_MHz": 60.3, "highest_NQR_line_MHz": 30.4}, "Ba4": {"Vzz_1e21_V_per_m2": 10.6, "asymmetry": 0.26, "isotope": "137Ba", "quadrupole_coupling_size_MHz": 60.3, "highest_NQR_line_MHz": 30.5}, "Zn": {"Vzz_1e21_V_per_m2": -6.09, "asymmetry": 0.22, "Vzz_axis": "towards a neighbouring O", "isotope": "67Zn", "quadrupole_coupling_size_MHz": 18.0, "highest_NQR_line_MHz": 5.34}, "Pu1": {"Vzz_1e21_V_per_m2": null}, "Pu2": {"Vzz_1e21_V_per_m2": null}, "Pu3": {"Vzz_1e21_V_per_m2": null}, "O1": {"Vzz_1e21_V_per_m2": 4.12, "asymmetry": 0.03, "isotope": "17O", "quadrupole_coupling_size_MHz": 2.55, "highest_NQR_line_MHz": 0.766}, "O2": {"Vzz_1e21_V_per_m2": 3.02, "asymmetry": 0.47, "isotope": "17O", "quadrupole_coupling_size_MHz": 1.87, "highest_NQR_line_MHz": 0.539}, "O3": {"Vzz_1e21_V_per_m2": 1.16, "asymmetry": 0.46, "isotope": "17O", "quadrupole_coupling_size_MHz": 0.715, "highest_NQR_line_MHz": 0.206}, "O4": {"Vzz_1e21_V_per_m2": 2.02, "asymmetry": 0.06, "isotope": "17O", "quadrupole_coupling_size_MHz": 1.25, "highest_NQR_line_MHz": 0.375}, "O5": {"Vzz_1e21_V_per_m2": 4.29, "asymmetry": 0.11, "isotope": "17O", "quadrupole_coupling_size_MHz": 2.65, "highest_NQR_line_MHz": 0.795}, "O6": {"Vzz_1e21_V_per_m2": 1.68, "asymmetry": 0.7, "isotope": "17O", "quadrupole_coupling_size_MHz": 1.04, "highest_NQR_line_MHz": 0.289}}}, "ground_state": {"method": "r²SCAN+U", "program": "dft", "energy_above_hull_meV_per_atom": 22, "magnetic_order": "ferrimagnetic"}, "notes_on_the_results": {"notes": ["In 10²¹ V/m², Vzz comes out as +14.5 (asymmetry 0.32) at Pu1, +18.3 (asymmetry 0.39) at Pu2 and −18.0 (asymmetry 0.08) at Pu3. That isn't given as a value, since the f shell may be partly filled, and this calculation can't be relied on for which of its orbitals are filled.", "The remaining notes are on the crystal's structure and ground state.", "The crystal's relaxation began in space group Im-3m with 20 atoms in the primitive cell, and didn't keep that symmetry.", "The ground state's moments on plutonium are the spins alone, without the orbital moments that spin–orbit coupling brings. The real moments on plutonium, and their order, may be quite different, or they may vanish.", "The electrons with a U may settle in several states, and this is the lowest that a search found in this cell."]}, "run_times": {"this_property": ["r²SCAN+U single point with electric field gradients (20 atoms, 5×5×5 k-mesh, spin-polarised): 95 s on 16 vCPUs (Intel Xeon)."]}}